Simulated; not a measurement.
{"formula": "LaV2O6(IO3)", "space_group": "Pbcm", "property": "point defect", "of": {"defect": "Ni on V's site", "site": ["V", "4c", 0.4726, 0.25, 0]}, "method": {"name": "HSE06 supercell at one k-point, with the atoms held where r²SCAN left them after a search in PBEsol, and corrected for its size, with a higher spin's energy counted from its closed shell's by a second code", "program": "VASP 6.6.1, with our DFT code for the band gap and the permittivities, our DFT code for the energy of a higher spin against its closed shell, and pydefect 0.10.1 for the correction", "known_error": "Twelve levels of V to Ni in five semiconductors, none an oxide or halide, lay 0.2 eV too near the valence band on average and up to 0.75. None of those checks against measurement had a state whose energy was counted from its closed shell's by a second code, as one is here."}, "notes": ["VASP then ran HSE06 on seven of the defect's structures and on the perfect cell, with the atoms held. Those are the states that were stable in r²SCAN or might become so, with any other spin that lay lowest in PBEsol but that neither of the two could hold, and the hybrid hasn't tested any other charge. The valence-band top is the perfect cell's highest level, moved by r²SCAN's step from its k-point to the true top, and the gap of 4.0 eV is HSE06's by our DFT code. These values leave out spin–orbit coupling, which hardly changes the ground state's gap.", "Only the nearest neighbours are listed, so longer bonds may be left out.", "The remaining notes are on the crystal's structure and ground state.", "In our tests on thirteen oxides of pentavalent V, the gap in r²SCAN was from 13% narrower than the measured one to 30% wider, and more often wider."], "caution": "Some of these results are doubtful; see the notes after them.", "values": {"host_band_gap_eV": 3.95, "stable_charges": [2, 1, 0, -2, -3], "transition_levels": [{"charges": "+2/+1", "above_valence_band_eV": 0.28, "below_conduction_band_eV": 3.67}, {"charges": "+1/0", "above_valence_band_eV": 1.8, "below_conduction_band_eV": 2.16}, {"charges": "0/-2", "above_valence_band_eV": 2.03, "below_conduction_band_eV": 1.93}, {"charges": "-2/-3", "above_valence_band_eV": 2.73, "below_conduction_band_eV": 1.22}]}, "structure": {"cell": {"a": 7.105, "b": 14.63, "c": 7.285}, "sites": [["La", "4d", 0.1521, 0.0485, 0.25], ["V", "4c", 0.4726, 0.25, 0], ["V", "4d", 0.1789, 0.7711, 0.25], ["I", "4d", 0.2961, 0.4421, 0.25], ["O", "4c", 0.7442, 0.25, 0], ["O", "4d", 0.0095, 0.6951, 0.25], ["O", "4d", 0.0833, 0.8735, 0.25], ["O", "4d", 0.4619, 0.7768, 0.25], ["O", "4d", 0.4773, 0.9953, 0.25], ["O", "8e", 0.1761, 0.5082, 0.0718], ["O", "8e", 0.3404, 0.1591, 0.0416]], "relaxed_in": "r²SCAN", "starting_structure": "a measured one from the Crystallography Open Database"}, "ground_state": {"method": "r²SCAN", "program": "our DFT code", "energy_above_hull_meV_per_atom": 0, "magnetic_order": "none"}, "notes_on_the_results": {"notes": ["Charges from +3 to −3 were calculated, in a supercell of 104 atoms whose images lie 10.2 Å apart. There, at one mean-value k-point, away from Γ, VASP relaxed 40 defect structures with PBEsol, and then, with r²SCAN, the best at each charge that the defect held. A relaxation stops, often at its first step in the second functional, once it is predicted to gain under 4 meV more in the first or 8 meV in the second, and that gain is counted. One that runs out of steps may have up to 50 meV left. The size correction (after Kumagai and Oba) uses a static permittivity of 12 to 22 by axis. Of two sites it is on the one that is lowest at a charge of −3, by 1.19 eV in PBEsol. Its other charges were started only there, and on another site its levels may differ.", "As the Fermi level rises through the gap, the defect's charge goes from +2 to +1, then 0, then −2, then −3. (+2/+1) lies 0.28 eV above the valence-band top and 3.67 eV below the conduction-band bottom. (+1/0) lies 1.80 eV above the valence-band top and 2.16 eV below the conduction-band bottom. (0/−2) lies 2.03 eV above the valence-band top and 1.93 eV below the conduction-band bottom. It takes more than one electron at once (negative U), and there the charge −1 lies 0.51 eV higher. (−2/−3) lies 2.73 eV above the valence-band top and 1.22 eV below the conduction-band bottom.", "At a charge of −3, with two unpaired electrons and 87% of the atoms' spin on one Ni, it has 5 O at 1.91 to 2.17 Å, where V had 5 O at 1.66 to 1.93 Å. At a charge of −2, with three unpaired electrons and 68% of the atoms' spin on one Ni, it has 5 O at 1.81 to 2.02 Å, where V had 5 O at 1.66 to 1.93 Å. At a charge of 0, with one unpaired electron and 70% of the atoms' spin on one Ni, it has 5 O at 1.79 to 1.97 Å, where V had 5 O at 1.66 to 1.93 Å, and lies 0.4 Å off the site, and one O atom has moved 1.5 Å off its site, and two O have formed a bond of 1.43 Å. At a charge of +1, with two unpaired electrons and 93% of the atoms' spin on one Ni and two O, it has 5 O at 1.76 to 1.96 Å, where V had 5 O at 1.66 to 1.93 Å, and lies 0.4 Å off the site, and 2 O atoms have moved 0.9 Å off their sites, and two O have formed a bond of 1.33 Å. At a charge of +2, with three unpaired electrons and 79% of the atoms' spin on one Ni and two O, it has 5 O at 1.76 to 2.01 Å, where V had 5 O at 1.66 to 1.93 Å, and lies 0.5 Å off the site, and 2 O atoms have moved 0.9 Å off their sites, and two O have formed a bond of 1.30 Å.", "Where a closed shell's last filled and first empty orbitals lay close in energy and were at least partly localised, our DFT code relaxed it in r²SCAN both without spin and as a triplet. For the charge of +1, where they lay 0.67 eV apart, the triplet was then relaxed in VASP too, and there it lies 0.26 eV lower than the closed shell, and so takes its place. Our DFT code then ran HSE06 on both spins, each held at its own structure in r²SCAN. The higher spin's energy is VASP's for the closed shell plus our DFT code's difference, and its atoms' spins are our DFT code's, by Hirshfeld's partition. In HSE06 the triplet at +1 is 0.57 eV lower than the closed shell, and takes its place. No state with opposed spins and no net moment was sought.", "At a charge of +2, HSE06 leaves a force of 1.8 eV/Å, net of any in the perfect cell, on an atom, so that state might gain up to some tenths of an eV by relaxing.", "Where Ni has a partly filled d or f shell, its levels are less sure, since its structures and spins come from semilocal functionals, and a hybrid too can misplace such a shell. That near the valence-band top, and at so high a charge, (+2/+1) may not lie in the gap at all, given the error of the correction for the cell's size.", "In r²SCAN another spin lay about as low at a charge of +2 and −1. The hybrid may not have been run with that spin, so such a charge may be more stable than it seems here.", "In the study in r²SCAN, the last hole at a charge of +2 is bound hardly more deeply, if at all, than one that traps itself in the perfect crystal, which gains 0.57 eV with its self-interaction avoided. So it may belong or pass to the host, and that charge may not be stable. In such a compound of V, HSE06's gap may be too wide as well as too narrow, and the levels' depths err with it."]}, "run_times": {"this_property": ["Our DFT code, r²SCAN single point (52 atoms, 18 k-points): 28 s on 4 vCPUs (AMD EPYC).", "Our DFT code, HSE06 single point with band energies (52 atoms, 18 k-points, bands at 1 k-point): 7.7 min on 32 vCPUs (AMD EPYC).", "Our DFT code, r²SCAN single point with band energies (52 atoms, 24 k-points, bands at 4 k-points): 16 s on 16 vCPUs (AMD EPYC).", "Our DFT code, r²SCAN DFPT Γ-point phonons, permittivity and Born charges with their ground state (52 atoms, 24 k-points, further k-points of its own for the field's response): 6.4 min on 16 vCPUs (AMD EPYC).", "pydefect, finite-size charge corrections, 53 runs: 2 to 4 s each on 4 vCPUs, summing to 2.5 min.", "Our DFT code, r²SCAN relaxation of a supercell's atoms, to compare its spins, 2 runs (104 atoms, 1 k-point, 4 steps): 4.2 min and 16 min (spin-polarised) on 4 vCPUs (Intel Xeon).", "Our DFT code, HSE06 single point of a supercell, to compare its spins, 2 runs (104 atoms, 1 k-point): 6.5 min and 12 min (spin-polarised) on 4 vCPUs (Intel Xeon).", "Its runs, timed or not, include those on the perfect crystal, and the semilocal search for the defect's structures."]}}